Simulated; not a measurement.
{"formula": "SrLaAu", "space_group": "Cmcm", "property": "optical response and colour of a metal", "method": {"name": "r²SCAN", "program": "dft", "known_error": "In our tests on 21 metals, its reflectance near 633 nm missed the measured one by 4 percentage points in the median, but by 19 to 28 in copper, TiN and AuAl₂, and in an earlier test by 38 in VN."}, "notes": ["The spectrum is that of independent particles, without local fields or spin–orbit coupling. The free electrons' damping isn't calculated, but taken as 0.1 eV. The transitions between bands are smeared by 0.1 eV, and their lifetimes, which would smooth peaks and dips, are left out.", "A reflectance is a flat surface's at normal incidence, and the colour is that of its mirror reflection in daylight. They and ε are means over polarisations. The film is free-standing and has that mean ε, and the sunlight is AM1.5G. The sphere is far smaller than the wavelength, and a value for a range is a mean over photon energy.", "r²SCAN puts the filled d bands of Au too high, so any transitions from them begin too low, in a true metal by some tenths of an eV. r²SCAN misplaces the f levels of La, so the transitions from or to them are unreliable.", "The lowest plasmon is taken as the first energy at which ε₁ rises through zero with an ε₂ under 2, or under 5 if that zero is sharp. The strongest peak of energy loss can lie far higher. Over 8 eV ε₁ often grazes zero, so the plasmon can be many eV wide, and another zero could have counted. Its energy hasn't been tested against measurement."], "structure": {"cell": {"a": 3.811, "b": 17.849, "c": 5.633}, "sites": [["Sr", "4c", 0, 0.0696, 0.25], ["La", "4c", 0, 0.7799, 0.25], ["Au", "4c", 0, 0.4151, 0.25]], "relaxed_in": "r²SCAN", "starting_structure": "a calculated one from the Alexandria database"}, "values": {"unscreened_plasma_energy_of_free_electrons_eV": 3.09, "least_unscreened_plasma_energy_over_polarisations_eV": 2.49, "polarisation_of_plasmon_and_onset": "along a", "lowest_plasmon_eV": 9.51, "interband_onset_eV": null, "reflectance_percent": {"450 nm": 52, "550 nm": 64, "633 nm": 65, "650 nm": 65}, "permittivity_at_633_nm": {"ε1": -9.5, "ε2": 14}, "interband_ε2": {"0.5 eV": 75, "0.75 eV": 49, "1 eV": 32, "1.25 eV": 25, "1.5 eV": 23, "2 eV": 13, "3 eV": 5.4, "5 eV": 4.1}, "plasmonic_quality_−ε1/ε2_at_633_nm": 0.67, "colour_CIELAB": {"L*": 84, "a*": -2, "b*": 10, "C*": 11}, "sunlight_absorbed_by_an_opaque_piece_percent": 37, "daylight_through_a_10_nm_film_percent": 37, "width_of_hyperbolic_range_eV": 0.0, "absorption_of_a_small_sphere_in_water_um2_per_um3": {"400 to 700 nm": 33, "700 to 1350 nm": 5.3}, "mean_interband_ε2_from_800_to_2500_nm": 38}, "ground_state": {"method": "r²SCAN", "program": "dft", "energy_above_hull_meV_per_atom": 96, "magnetic_order": "none"}, "notes_on_the_results": {"notes": ["The free electrons' plasma energy is 3.09 eV (3.9 along a, 2.5 along b and 2.7 along c). The plasmon is given for light polarised along a, where the crystal conducts best. That polarisation's ε₁ first rises through zero at 3.30 eV, but with an ε₂ of 5.7 that is too damped to count as a plasmon. The lowest zero that is sharp, or has little loss, is the plasmon at 9.51 eV.", "For light polarised along a, the ε₂ of the transitions between bands is already over 1 at 0.3 eV, the lowest energy that is looked at, so no onset is given. A clear window, in which it stays under 1 just above the plasmon, is looked for only where the plasmon lies under 5 eV.", "At 633 nm, by axis, ε is −11 + 11i along a, −10 + 15i along b and −6.8 + 16i along c. Depending on the polarisation, it reflects 70% along a, 66% along b and 60% along c, a contrast of 10 points.", "Between 0.5 and 5 eV, a small sphere of it in water absorbs with its most prominent peak at 2.96 eV, where its cross-section for each volume is 57 μm² per μm³ and ε is −2.6 + 4.6i for the polarisation that absorbs most. By 5 eV that cross-section has risen further, to 85. The sphere's plasmon needs ε₁ near −3.5 and a small ε₂.", "From 5.87 eV to 6.41 eV, ε₁ is negative for one polarisation and positive for another, and that is the widest of several such stretches. But to count as hyperbolic it has to be larger in size than ε₂ in both, and no such range is 0.05 eV wide. Within that stretch it comes nearest at 6.04 eV, where ε is −0.20 + 3.5i along a, 0.26 + 3.8i along b and −0.58 + 3.2i along c."]}, "run_times": {"this_property": ["r²SCAN single point with independent-particle optics (6 atoms, 336 k-points, 168-point k-mesh for the optics, 128 bands, k·p interpolation between the k-points): 92 s on 4 vCPUs (Intel Xeon)."]}}